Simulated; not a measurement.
{"formula": "Ba4GeSiS8", "space_group": "Pmc2_1", "property": "relaxed structure and formation energy", "method": {"name": "r²SCAN+rVV10", "program": "dft", "known_error": "On compounds with a large volume per atom in our tests, it missed measured formation enthalpies by 0.06 eV per atom and volumes by 1.7% on average. Its competing phases and elements may have used any of our builds. Put on one zero, their energies agreed within 0.13 meV per atom in nine of ten, but about one magnetic run in fifty ended in another state."}, "notes": ["A learned potential took the relaxation's first steps, and DFT finished it. No distortion of lower symmetry was looked for, except any that an order of spins or orbitals brings, so the crystal may be unstable against one.", "The hull is built from a list of measured and predicted phases of these elements, in the same method. Most of those were relaxed by a learned potential and then loosely by DFT, which in a few left the potential's cell as it was.", "A label such as Ba1 counts that element's sites, in the structure's order.", "Our list of phases has no other structure of this formula, so none was compared.", "The relaxed crystal is itself among the listed phases, one from the Materials Project.", "The gap in r²SCAN+rVV10 is typically 20 to 30% too narrow, by our tests."], "values": {"formation_energy_eV_per_atom": -1.818, "energy_above_hull_meV_per_atom": 10, "cohesive_energy_eV_per_atom": 4.85, "band_gap_eV": 2.93, "gap_is_direct": true, "least_direct_gap_eV": 2.93, "density_g_per_cm3": 4.08, "volume_Å3_per_atom": 26.38, "magnetic_order": "none", "dimensions_of_bonding": 3, "is_polar": true, "nearest_neighbours_Å": {"Si–S": 2.11, "Ge–S": 2.18, "Ba–S": 3.1}, "neighbours": {"Ba1 and Ba4": "9 S at 3.10 to 3.53 Å", "Ba2": "8 S at 3.22 to 3.52 Å [3 more S at 4.13 to 4.23 Å]", "Ba3": "11 S at 3.24 to 3.97 Å and 1 Si at 3.60 Å", "Ge": "4 S (2 at 2.18, 1 at 2.20 and 1 at 2.22 Å) [GeS₄ tetrahedron, angles 103 to 117°]", "Si": "4 S (2 at 2.11 and 2 at 2.12 Å) [SiS₄ tetrahedron, angles 106 to 116°]", "S1": "1 Ge at 2.22 Å and 5 Ba at 3.10 to 3.52 Å", "S2 and S6": "1 Ge at 2.18 to 2.20 Å and 4 Ba at 3.20 to 3.53 Å", "S3 and S5": "1 Si at 2.11 to 2.12 Å and 5 Ba (4 at 3.20 to 3.52 and 1 at 3.95 to 3.97 Å)", "S4": "1 Si at 2.12 Å and 5 Ba at 3.10 to 3.65 Å"}, "shortest_distances_of_other_pairs_Å": {"Ba–Ge": 3.55}, "lowest_mixture_of_other_formulas": [{"formula": "Ba2GeS4", "space_group": "P2_1/m", "share_of_atoms": 0.5, "formation_energy_eV_per_atom": -1.738, "structure_is_by_analogy": true}, {"formula": "Ba2SiS4", "space_group": "P2_1/m", "share_of_atoms": 0.5, "formation_energy_eV_per_atom": -1.919, "structure_is_by_analogy": true}], "energy_above_that_mixture_meV_per_atom": 10}, "structure": {"cell": {"a": 6.797, "b": 12.151, "c": 8.944}, "sites": [["Ba", "2a", 0, 0.0796, 0], ["Ba", "2a", 0, 0.3285, 0.3545], ["Ba", "2b", 0.5, 0.1569, 0.6138], ["Ba", "2b", 0.5, 0.4207, 0.9607], ["Ge", "2a", 0, 0.3256, 0.7518], ["Si", "2b", 0.5, 0.1742, 0.2118], ["S", "2a", 0, 0.1539, 0.6685], ["S", "2a", 0, 0.3478, 0.9954], ["S", "2b", 0.5, 0.1542, 0.9765], ["S", "2b", 0.5, 0.3389, 0.2894], ["S", "4c", 0.2469, 0.1003, 0.3036], ["S", "4c", 0.2659, 0.3944, 0.6524]], "relaxed_in": "r²SCAN+rVV10", "before_relaxation": {"source": "a calculated one from the Materials Project", "space_group": "Pmc2_1", "cell": {"a": 6.86, "b": 12.465, "c": 9.064}, "sites": [["Ba", "2a", 0, 0.0805, 0], ["Ba", "2a", 0, 0.3275, 0.353], ["Ba", "2b", 0.5, 0.1669, 0.6095], ["Ba", "2b", 0.5, 0.4181, 0.9616], ["Ge", "2a", 0, 0.3258, 0.7507], ["Si", "2b", 0.5, 0.1754, 0.2118], ["S", "2a", 0, 0.1557, 0.6708], ["S", "2a", 0, 0.3477, 0.9935], ["S", "2b", 0.5, 0.1545, 0.9779], ["S", "2b", 0.5, 0.3383, 0.2866], ["S", "4c", 0.2456, 0.106, 0.3047], ["S", "4c", 0.2658, 0.3939, 0.6515]]}}, "notes_on_the_results": {"notes": ["Through its 8 to 11 S, each Ba shares faces with 4 to 10 Ba, 0 to 1 Ge and 0 to 2 Si, edges with 0 to 6 Ba, 0 to 2 Ge and 0 to 2 Si, and corners with 5 to 8 Ba, 0 to 2 Ge and 0 to 2 Si. Through its 4 S, Ge shares a face with 1 Ba, edges with 5 Ba, and corners with 4 Ba. Through its 4 S, Si shares faces with 2 Ba, edges with 5 Ba, and corners with 4 Ba.", "The formation energy is relative to bcc Ba, diamond Ge, diamond Si and orthorhombic S₈.", "The Ba₂GeS₄ in the mixture lies 16 meV per atom below a measured form, which is in space group Pnma (COD 1538526).", "No moments survive from a start with parallel spins.", "The band gap is direct, at Γ."]}, "run_times": {"relaxation_and_ground_state": ["The learned potential PET-MAD, first guess at the structure, which DFT may not use (28 atoms): 14 s on 4 vCPUs (Intel Xeon).", "r²SCAN+rVV10 single point, 2 runs (28 atoms): 15 s (48 k-points) and 21 s (18 k-points, spin-polarised) on 16 vCPUs (AMD EPYC).", "r²SCAN+rVV10 relaxation (28 atoms, 18 k-points, 7 steps): 32 s on 16 vCPUs (AMD EPYC).", "r²SCAN+rVV10 single point with band energies, 2 runs (28 atoms, 18 k-points): 26 s (bands at 24 k-points) and 39 s (bands at 44 k-points) on 16 vCPUs (AMD EPYC).", "Together these used 36 vCPU-minutes."]}}